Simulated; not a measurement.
{"material": "amorphous Si₃N₄", "defect": "interstitial F", "method": "These results are calculated by density functional theory, in the hybrid HSE06 unless a key names another functional. The film is modelled by 6 periodic cells, with no surface, which were chosen from 32 for a low energy, a wide gap and few dangling bonds. First learned NEP potentials quenched them from the melt at about 20 K/ps and a chosen density, with springs against gas molecules, and the learned PET-MAD-S 1.6 annealed those. r²SCAN then aged each by keeping whichever of over 100 local disturbances lowered it, and r²SCAN+rVV10 relaxed it to zero stress. Plain r²SCAN then relaxed its atoms once more. Each site is a random hollow of a cell. The film only relaxes about the defect, and isn't melted or annealed with it, so an impurity that was there during growth may be bonded otherwise. The search can move the defect by a bond or more, and to another place at each charge. Our plane-wave PAW DFT code relaxed each charge at fixed volume and spin, first in r²SCAN (500 eV) from distorted starts and from the neighbouring charges' structures, and then in HSE06 (450 eV) from the best of those, at Γ. Spin–orbit coupling and zero-point motion are left out. Charged cells have Kumagai and Oba's correction, and vertical levels that of Gake et al., both in our own code, with the film's dielectric constants from perturbation theory in r²SCAN, at Γ in one to three of its cells.", "known_error": "In our tests, mostly on vacancies, H and main-group guests in oxides and nitrides, a site's thermodynamic level in HSE06 moved by 0.05 eV in VASP at the same structures (root mean square), by 0.2 in a cell four times as large, and by 0.2 with 60% more starts, which moved a mean of six sites by 0.1. Most hardly moved, and a few by 1 eV or more. Those starts moved HSE06's vertical levels by 0.4 eV, and formation energies in both HSE06 and r²SCAN by 0.2, apart from two sites in Si₃N₄. Where we compared them, HSE06's gaps of such cells lay from about 1.5 eV under measured ones (SiO₂ and AlN) to about 1 over (Nb₂O₅), so whether a level near an edge is in a real film's gap isn't settled.", "check_against_measurements": "We found no measured level of an identified defect in an amorphous nitride. In HSE06, eleven vertical levels in amorphous oxides were 0.9 eV from measured absorption, photoemission and detrapping energies (root mean square), which misses our bar of 0.6, though an absorption also has the attraction that these leave out. The error in a change was 1.2 eV, against 2.1 for predicting none. HSE06's thermodynamic levels in two silicate glasses failed against redox potentials in melts: under 80% of pairs were in order, and changes were worse than predicting none. A melt compensates each charge and these cells don't, and the errors follow the defect's charge, by about 1 eV for each unit.", "definitions": "A level is the Fermi level at which two relaxed charges are equal in energy, whatever barrier lies between them. A vertical level keeps the atoms of its first charge, and has no attraction between electron and hole. Each method's edges are its own highest filled and lowest empty levels of the same cell with nothing added. They can be tail states, and they and the film's own traps can lie on the miscoordinated atoms that a fast quench leaves. U is the level at which a charge gains an electron less that at which it loses one. It is given only at sites where every carrier is on or beside the defect, so its mean needn't be the difference of the mean levels. A carrier counts as spread if under about half of it lies in a sphere of 15 atoms' volume. So small a cell can't hold a shallow, hydrogen-like state. A state with no unpaired electron is spin-restricted. Each method has its own state of each charge, which is the lowest that it found, except that one with a spread carrier has to be 0.7 eV lower to count, and one with a carrier trapped elsewhere 0.5 eV. Charges that weren't tried can be lower, as the film itself can trap further carriers. A bond is any contact within 0.45 Å of the covalent radii's sum that no third atom bridges at over 80°. Formation energies have the Fermi level at the method's own valence edge, and exchange atoms with F₂ molecules. They leave out what the glass itself gained, where undoing the defect shows a gain. An atom's spin or share is that in its Voronoi cell.", "charges_tried": ["0", "−1"], "site": "3 of 6", "place_angstrom": [9.27, 9.94, 8.79], "the_host_cells_atoms_by_number_of_bonds_in_r2scan": {"N": {"2": 2, "3": 58, "4": 4}, "Si": {"4": 46, "5": 2}}, "structure_before_relaxing_made_from_the_r2scan_host": {"lattice_angstrom": [[10.363, -0.041, -0.136], [-0.044, 10.863, -0.003], [-0.137, -0.004, 10.615]], "positions_angstrom": {"N1": [3.04, 2.51, 8.43], "N2": [-0.09, 9.05, 1.24], "N3": [1.96, 9.87, 6.26], "N4": [-0.07, 11.38, 4.75], "N5": [0.28, 3.41, 8.57], "N6": [6.81, 1.57, 6.49], "N7": [0.49, 6.35, 8.91], "N8": [5.92, 7.85, 3.99], "N9": [4.31, 0.57, 6.84], "N10": [3.05, 3.86, 4.14], "N11": [4.93, 1.54, 4.39], "N12": [10.06, 4.34, 0.41], "N13": [9.51, 6.53, 1.94], "N14": [2.11, 1.58, 4.83], "N15": [7.26, 5.48, 0.38], "N16": [8.99, 7.84, 4.51], "N17": [4.69, 0.67, 9.92], "N18": [4.78, 9.0, 10.05], "N19": [0.64, 0.8, 7.42], "N20": [9.69, 5.72, 6.24], "N21": [2.15, 7.24, 5.91], "N22": [6.83, 2.34, 9.8], "N23": [4.6, 6.34, 0.4], "N24": [0.63, 3.12, 2.92], "N25": [9.13, 1.8, 0.97], "N26": [2.05, 4.66, 6.71], "N27": [8.69, 7.51, 9.84], "N28": [7.23, 5.23, 6.66], "N29": [8.1, 3.93, 2.38], "N30": [4.66, 8.51, 6.81], "N31": [4.69, 3.41, 6.43], "N32": [3.4, 6.92, 8.5], "N33": [0.88, 5.75, 4.14], "N34": [4.54, 5.79, 5.53], "N35": [4.69, 3.61, 0.44], "N36": [1.81, 2.39, 0.62], "N37": [10.05, 8.76, 7.19], "N38": [7.55, 8.2, 1.79], "N39": [2.55, 10.18, 0.77], "N40": [6.65, 3.65, 4.76], "N41": [8.69, -0.62, 2.88], "N42": [6.31, 1.79, 1.8], "N43": [3.6, 1.41, 2.37], "N44": [8.1, 1.71, 3.92], "N45": [7.56, 7.81, 6.54], "N46": [8.73, 0.95, 8.56], "N47": [0.87, 8.62, 3.64], "N48": [9.04, 2.95, 6.47], "N49": [3.75, 7.38, 2.89], "N50": [0.96, 0.48, 2.42], "N51": [7.62, 5.99, 4.08], "N52": [3.59, 9.48, 4.52], "N53": [2.67, 10.45, 8.66], "N54": [5.63, 10.14, 2.57], "N55": [8.56, 5.0, 8.76], "N56": [6.17, 7.05, 8.76], "N57": [2.23, 7.42, 0.35], "N58": [7.39, 10.55, 0.2], "N59": [5.56, 5.2, 2.7], "N60": [2.22, 4.71, 9.71], "N61": [8.18, 10.38, 5.86], "N62": [0.71, 9.08, 9.41], "N63": [2.53, 4.99, 1.76], "N64": [6.62, 9.94, 8.14], "Si65": [9.86, 1.98, 7.73], "Si66": [3.51, 10.14, 10.1], "Si67": [7.54, 6.21, 9.46], "Si68": [3.42, 2.16, 3.93], "Si69": [7.61, 0.29, 7.33], "Si70": [-0.07, 7.1, 3.56], "Si71": [3.61, 1.02, 8.36], "Si72": [1.25, 0.56, 5.87], "Si73": [4.93, 6.43, 3.76], "Si74": [6.28, 8.32, 7.52], "Si75": [5.98, 10.22, 9.72], "Si76": [1.0, 5.84, 5.91], "Si77": [5.22, 0.94, 2.8], "Si78": [3.81, 9.92, 6.21], "Si79": [7.52, 7.58, 3.44], "Si80": [2.05, 8.69, 4.9], "Si81": [8.7, 0.21, 4.36], "Si82": [7.75, 2.52, 5.39], "Si83": [1.98, 3.71, 8.28], "Si84": [2.07, 6.41, 9.5], "Si85": [8.74, 4.54, 7.14], "Si86": [10.15, 4.77, 9.37], "Si87": [2.92, 3.82, 0.46], "Si88": [9.01, 7.86, 0.9], "Si89": [2.27, 0.89, 1.43], "Si90": [0.0, 9.91, 2.71], "Si91": [6.99, 4.6, 3.44], "Si92": [5.61, 5.08, 0.93], "Si93": [0.8, 1.6, 3.7], "Si94": [5.21, 1.77, 6.05], "Si95": [1.71, 4.5, 3.22], "Si96": [7.26, 9.9, 1.81], "Si97": [1.07, 9.98, 7.97], "Si98": [3.63, 7.11, 6.8], "Si99": [0.2, 2.86, 1.2], "Si100": [5.88, 4.57, 6.0], "Si101": [3.42, 4.32, 5.73], "Si102": [7.94, 2.22, 2.23], "Si103": [5.66, 2.2, 0.15], "Si104": [3.22, 6.58, 1.46], "Si105": [8.75, 5.05, 1.27], "Si106": [8.83, 8.81, 6.04], "Si107": [4.71, 7.31, 9.63], "Si108": [1.38, 8.93, 0.37], "Si109": [10.0, 7.84, 8.69], "Si110": [8.15, 6.4, 5.68], "Si111": [8.03, 1.26, 10.16], "Si112": [4.7, 8.87, 3.36], "F113": [9.27, 9.94, 8.79]}}, "gap_in_hse06_ev": 4.19, "gap_in_r2scan_ev": 3.3, "levels": [{"charges": "0/−1", "above_valence_edge_in_hse06_ev": 0.55, "below_conduction_edge_in_hse06_ev": 3.63, "above_valence_edge_in_r2scan_ev": 0.04, "notes_on_hse06": ["Here the spin changes on the atoms beside the F, and hardly on the F itself."]}], "vertical_levels": [{"from_charge": "0", "to_charge": "−1", "above_valence_edge_in_hse06_ev": 1.86, "below_conduction_edge_in_hse06_ev": 2.32}], "states_in_hse06": [{"charge": "0", "unpaired_electrons": 1, "carriers": "on or beside the defect", "lowest_of_the_charges_tried_at_fermi_levels": "below 0.55 eV", "formation_energy_in_hse06_ev": -0.22, "formation_energy_in_r2scan_ev": -0.52, "bonds_of_the_added_F": "Si at 1.70 Å", "atoms_with_most_spin": [{"atom": "N37", "spin": 0.79, "from_the_added_atom_angstrom": 2.2, "bonds": "Si at 1.75, Si at 1.90, Si at 2.03 Å"}, {"atom": "F113", "spin": 0.11}], "other_minima": [{"uncorrected_energy_over_this_in_hse06_ev": -0.32, "unpaired_electrons": 1, "carriers": "some trapped elsewhere in the film"}], "unpaired_electrons_tried_in_either_method": [1], "starts": {"HSE06": 2, "r²SCAN": 16}, "largest_force_ev_per_angstrom": 0.024, "relaxed_positions_of_atoms_that_moved_over_0.15_angstrom": {"N27": [8.8, 7.26, 10.01], "N37": [10.24, 8.64, 7.01], "N64": [6.5, 10.02, 8.1], "F113": [8.73, 9.06, 8.49]}}, {"charge": "−1", "unpaired_electrons": 0, "lowest_of_the_charges_tried_at_fermi_levels": "above 0.55 eV", "formation_energy_in_hse06_ev": 0.33, "formation_energy_in_r2scan_ev": -0.47, "correction_included_in_hse06_ev": 0.12, "bonds_of_the_added_F": "Si at 1.69 Å", "unpaired_electrons_tried_in_either_method": [0], "starts": {"HSE06": 1, "r²SCAN": 12}, "largest_force_ev_per_angstrom": 0.037, "relaxed_positions_of_atoms_that_moved_over_0.15_angstrom": {"N27": [8.83, 7.18, 10.05], "N37": [10.28, 8.65, 7.03], "N64": [6.48, 10.04, 8.1], "Si109": [9.88, 7.94, 8.69], "F113": [8.6, 9.04, 8.71]}}]}